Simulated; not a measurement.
{"formula": "Y8C3N", "space_group": "R-3m", "property": "magnetic moments under pressure", "method": {"name": "r²SCAN+rVV10, from cells of slightly less and more volume with the shape and atoms relaxed, at 0 K", "program": "dft", "known_error": "In our tests of r²SCAN on three strongly magnetic metals, the net moment's fall with pressure was within 12% of the measured one in two of them, but three times too small in YFe₂, and in 29 crystals whose d ln m/d ln V was 1 or more, another meta-GGA found no magnetic order in half, and typically differed by a factor of two in the rest."}, "notes": ["Its molecules, chains or layers are only weakly bound to one another, so the modulus, and any slope per GPa, is rough."], "caution": "Some of these results are doubtful; see the notes after them.", "values": {"log_moment_slope_with_log_volume": 1.62, "hydrostatic_bulk_modulus_GPa": 68.7}, "structure": {"cell": {"a": 7.146, "c": 18.181}, "sites": [["Y", "6c", 0, 0, 0.2415], ["Y", "18h", 0.166, 0.834, 0.5735], ["C", "9d", 0.5, 0, 0.5], ["N", "3b", 0, 0, 0.5]], "relaxed_in": "r²SCAN+rVV10", "starting_structure": "a calculated one from the Alexandria database"}, "ground_state": {"method": "r²SCAN+rVV10", "program": "dft", "energy_above_hull_meV_per_atom": 12, "magnetic_order": "ferromagnetic"}, "notes_on_the_results": {"notes": ["With 2% less and more volume (steps of 0.02 in ln V), and the shape and atoms relaxed, in the same magnetic order, the pressure changes by +1.43 and −1.31 GPa, which is a bulk modulus of 68.7 GPa. Each 1% of volume changes a by 0.28% and c by 0.45%.", "The integral of the spin density's size, which is 0.18 μB per atom, changes by −3.00% when squeezed and by +3.47% when stretched, so d ln m/d ln V is 1.62. The net moment changes by −0.042 and +0.048 μB per formula unit.", "Its elastic constants give a hydrostatic bulk modulus of 78.7 GPa instead, so the modulus and any slopes are rough.", "The remaining notes are on the crystal's structure and ground state.", "DFT often gives a metal weak moments that the real one lacks, so this one's may not be real."]}, "run_times": {"this_property": ["r²SCAN+rVV10 relaxation in a fixed cell, 5 runs (12 atoms, 7×7×7 k-mesh, spin-polarised): from 21 s (1 step) to 43 s (3 steps) on 16 vCPUs (AMD EPYC), summing to 2.6 min."]}}